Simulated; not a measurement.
{"material": "amorphous Sn₆₈Ga₁₄Al₉In₉ oxide", "nominal_atomic_percent": {"Al": 3.17, "Ga": 4.93, "In": 3.17, "O": 64.79, "Sn": 23.94}, "how_its_cells_were_made": "The learned potential PET-MAD-S 1.6 cooled 6 melts of about 100 atoms (starting temperature 3200 to 3800 K) at 70 to 85 K/ps, with its pressure corrected to DFT's, to 45% of their starting temperature, and then to 300 K in a few ps. VASP, in r²SCAN+rVV10 without spin, then relaxed each glass's atoms and volume at 0 K. Springs kept the hot anions from pairing. So fast a quench leaves more disorder than a real glass has, and the composition may really crystallise or unmix.", "cell": "Number 1 of 6. One cell's values scatter about the glass's.", "atoms_in_the_cell": {"Al": 3, "Ga": 5, "In": 4, "O": 66, "Sn": 24}, "structure": {"method": "A learned potential's quench, last relaxed in r²SCAN+rVV10 by our DFT code.", "cubic_cell_side_angstrom": 10.931, "positions_angstrom": {"Al": [[3.35, 8.25, 6.37], [9.86, 9.92, 7.45], [1.4, 7.71, 4.77]], "Ga": [[10.26, 4.6, 9.83], [7.14, 0.38, 8.09], [5.37, 5.71, 6.42], [1.85, 10.3, 8.04], [3.19, 7.33, 9.44]], "In": [[8.57, 10.28, 5.0], [8.73, 6.97, 7.69], [10.15, 1.03, 9.88], [0.82, 3.32, 1.71]], "O": [[0.34, 9.25, 8.27], [9.09, 6.19, 3.01], [7.24, 5.79, 6.58], [4.69, 7.7, 1.98], [10.21, 1.71, 1.54], [8.96, 0.22, 8.31], [3.33, 8.74, 8.17], [3.14, 7.9, 4.49], [5.97, 4.9, 10.08], [1.56, 0.64, 3.24], [6.26, 3.43, 3.62], [1.84, 7.9, 10.57], [2.42, 9.98, 6.26], [7.03, 0.28, 6.12], [8.65, 4.96, 8.69], [6.85, 9.98, 1.59], [0.25, 10.3, 10.71], [2.8, 5.81, 8.45], [8.89, 8.74, 6.61], [1.7, 1.74, 5.67], [6.71, 9.79, 9.27], [5.34, 5.11, 2.0], [1.7, 4.19, 6.27], [4.84, 0.32, 0.1], [1.62, 1.63, 0.64], [4.39, 2.16, 5.63], [6.83, 2.2, 1.11], [3.43, 2.62, 8.78], [2.87, 10.73, 9.49], [4.79, 8.07, 10.19], [10.16, 5.63, 6.34], [10.33, 0.04, 6.03], [4.13, 3.13, 0.25], [8.57, 4.18, 4.57], [6.7, 2.23, 8.95], [4.14, 4.99, 5.03], [0.29, 4.79, 0.43], [4.91, 4.41, 7.68], [3.05, 9.9, 1.53], [0.32, 9.05, 4.53], [7.1, 7.49, 0.99], [3.64, 5.93, 10.8], [7.87, 0.98, 3.75], [2.56, 6.2, 2.4], [9.33, 2.91, 10.09], [0.69, 3.76, 3.75], [3.15, 3.33, 2.86], [4.85, 7.39, 6.56], [0.85, 8.78, 2.01], [9.74, 10.32, 2.61], [5.16, 0.42, 7.93], [1.72, 7.28, 6.45], [8.33, 8.56, 3.86], [9.57, 8.18, 0.8], [4.99, 1.27, 3.04], [8.93, 8.38, 9.3], [8.53, 0.12, 0.01], [0.6, 4.01, 8.57], [5.43, 9.63, 3.77], [0.42, 6.71, 3.79], [6.77, 2.92, 6.34], [0.84, 1.05, 8.37], [7.94, 4.67, 1.07], [9.67, 2.68, 6.65], [6.27, 6.53, 3.87], [10.79, 6.55, 8.98]], "Sn": [[3.22, 1.46, 10.49], [4.18, 6.29, 3.52], [0.61, 2.58, 7.13], [5.03, 3.06, 2.06], [2.78, 3.3, 4.79], [6.27, 1.69, 4.75], [8.36, 4.11, 6.72], [10.04, 8.14, 2.82], [4.85, 10.5, 2.05], [0.6, 10.89, 1.67], [1.03, 5.72, 7.49], [7.44, 4.98, 2.98], [7.87, 9.14, 10.84], [5.14, 2.41, 7.53], [10.31, 5.13, 4.31], [6.62, 8.3, 2.93], [4.73, 9.91, 9.33], [8.37, 0.87, 1.84], [2.58, 7.96, 1.53], [1.1, 10.84, 4.98], [10.84, 8.32, 10.11], [5.51, 6.43, 0.44], [3.98, 4.46, 9.5], [7.42, 3.43, 10.48]]}}, "density": {"method": "The volume that VASP's r²SCAN+rVV10 gave after the learned potential's quench.", "known_error": "It was 4% from the measured density (root mean square) in 45 oxide glasses and dense films.", "g_per_cm3": 6.1}, "thermal_conductivity": {"method": "Calculated by the harmonic theory of Allen and Feldman, in r²SCAN+rVV10 without spin, by our plane-wave PAW DFT code. That relaxed the cell's atoms again at its volume, to 0.003 eV/Å, and found its force constants by perturbation theory, at 500 eV and Γ. They were interpolated to 4×4×4 wavevectors, with the long-ranged forces of the Born charges. A mode's diffusivity sums its couplings to the others by the heat flux, and we gave that sum's delta function a Gaussian's standard deviation of 1.1 meV, which is four spacings of the lower half of the modes. The modes have Bose–Einstein statistics, and the structure is frozen at every temperature. Anharmonicity, the long free paths of sound waves, any electrons' heat and a film's interfaces are left out.", "known_error": "It usually reads low, and it failed its check on films. For about 55 bulk oxide glasses at room temperature, it gave a median 0.8 of the measured value, and 0.65 to 1.1 for eight in ten. About a quarter of those were measured as diffusivities, which we multiplied by our own heat capacities. For 19 oxide and nitride films the median was 0.8 too, but that range was 0.5 to 1.6, and it predicted the changes between one laboratory's films no better than assuming none. In–Zn and In–Ga–Zn oxides read 0.45 to 0.75, and no oxide of Hf or Zr could be checked. Other temperatures are nearly unchecked, and the cold values can be much lower still, as Si₃N₄'s was at 100 K.", "at_300_k_w_per_m_k": 0.79, "along_x_y_and_z_at_300_k_w_per_m_k": [0.755, 0.812, 0.802], "by_temperature_w_per_m_k": {"100 K": 0.412, "150 K": 0.559, "200 K": 0.663, "250 K": 0.737, "300 K": 0.79, "400 K": 0.855, "500 K": 0.892, "600 K": 0.913}}, "dielectric_response": {"method": "Perturbation theory in r²SCAN+rVV10 by our DFT code, on a shifted 2×2×2 mesh, with the ions' part from the harmonic modes at Γ. One soft mode can dominate that part in a cell.", "known_error": "These weren't themselves checked against measurements. In 356 oxide cells both constants were a median 2% above those of a method in VASP, whose static constant erred by about 25% against measured oxides. That one was 1.6 to 1.8 times too high for five of nine films with much La or Zr, and only 0.4 to 0.6 of the four highest measured constants, those of Nb₂O₅, SrTa₂O₆, LaLuO₃ and a bismuth borate.", "electronic_dielectric_constant": 4.11, "static_dielectric_constant": 14.5, "mean_born_charges_e": {"Al": 2.87, "Ga": 3.08, "In": 3.38, "O": -2.04, "Sn": 4.03}}, "run_times": ["r²SCAN+rVV10 relaxation, perturbation theory with a field and Allen–Feldman sums in our DFT code (102 atoms): 728 s on 16 vCPUs (AMD EPYC)."]}